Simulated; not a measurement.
{"formula": "Y4Rh3Cu", "space_group": "P4/mmm", "property": "orbital make-up of the electronic states", "method": {"name": "r²SCAN, with Löwdin's projections of the states", "program": "our DFT code", "known_error": "In our tests on 61 crystals, our DFT code and VASP agreed within 0.05 eV on a centre and 1 point on a share nine times in ten, but another choice of orbitals often changes a share by 10 to 60% of itself, and typically moves a centre by 0.1 eV, or by 0.3 for an early metal's d and 0.7 for a metal's p."}, "notes": ["Our DFT code projects the states on free atoms' orbitals, made orthogonal by Löwdin's method, and our own script averages over energy, so counts and shares are approximate.", "A shell's centre is the mean energy of the middle 80% of its filled states, over all its element's atoms, and its marks are the means around their 10% and 90% points. Its count includes its share of the bonds, so a formally empty shell has one too.", "Energies are from the Fermi level, and states are counted down to −12 eV, or −17 for Y 4d. A shell may have gaps between its marks, so its centre is a mean and needn't be a level. Weight in a distant band can pull a mark far out, and the centre too.", "Densities of states are of both spins, and are converged to about 5%, except beside narrow peaks and in dips. Those at the Fermi level are averaged over about 0.1 eV, so beside a steep edge they take in its tail.", "The rest of the states lies in shells that aren't named, such as most elements' outer s, or in no orbital, as between the atoms. Most metals' empty p shells aren't projected on, so their neighbours' counts and shares take in part of that weight.", "The d shell of Y is wide enough to take in part of the neighbours' states, so its weight in the filled states and at the Fermi level can be too high."], "structure": {"cell": {"a": 4.836, "c": 6.894}, "sites": [["Y", "4i", 0, 0.5, 0.2475], ["Rh", "1a", 0, 0, 0], ["Rh", "1b", 0, 0, 0.5], ["Rh", "1c", 0.5, 0.5, 0], ["Cu", "1d", 0.5, 0.5, 0.5]], "relaxed_in": "r²SCAN", "starting_structure": "a calculated one from the Alexandria database"}, "values": {"filled_shells": {"Y 4d": {"electrons_per_atom": 2.1, "centre_eV": -2.43, "lower_mark_eV": -3.9, "upper_mark_eV": -0.5}, "Rh 4d": {"electrons_per_atom": 8.4, "centre_eV": -2.46, "lower_mark_eV": -3.5, "upper_mark_eV": -1.5}, "Cu 3d": {"electrons_per_atom": 9.7, "centre_eV": -3.3, "lower_mark_eV": -3.7, "upper_mark_eV": -2.5}}, "states_at_the_fermi_level_per_eV_per_atom": 0.59, "mean_states_per_eV_per_atom_in_ranges_from_the_fermi_level": {"−1.5 to 0 eV": 0.47, "−0.3 to 0 eV": 0.52, "0 to 0.3 eV": 0.59, "0 to 1.5 eV": 0.68}, "shares_at_the_fermi_level_percent": {"Y 4d": 41, "Rh 4d": 34, "Cu 3d": 2, "the rest": 23}, "states_at_the_fermi_level_per_eV_per_atom_of_its_element": {"Y 4d": 0.49, "Rh 4d": 0.53, "Cu 3d": 0.1}}, "ground_state": {"method": "r²SCAN", "program": "our DFT code", "energy_above_hull_meV_per_atom": 21, "magnetic_order": "none"}, "notes_on_the_results": {"notes": ["Within 1.5 eV of the Fermi level the density of states, per eV and atom and averaged over about 0.1 eV, is highest (1.01) at the upper end of that range. Within 1.5 eV of the Fermi level it is lowest (0.36) at −0.55 eV."]}, "run_times": {"this_property": ["Our DFT code, r²SCAN single point with density of states (8 atoms, 320 k-points, 1,960-point k-mesh for the density of states): 18 s on 16 vCPUs (AMD EPYC)."]}}